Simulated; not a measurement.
{"formula": "La14YSn", "space_group": "P4/mmm", "property": "electric field gradients and quadrupole couplings", "method": {"name": "r²SCAN", "program": "dft", "known_error": "In our tests on 74 crystals, 83 quadrupole couplings of various elements lay typically 10% from the measured ones, and within 25% four times in five, though small ones can be far off."}, "notes": ["The gradients are for atoms at rest. Vzz is the tensor's principal value of largest size. A coupling is the size of eQVzz/h, for the isotope's tabulated quadrupole moment Q (Stone, IAEA, INDC(NDS)-0833, 2021). A site's number counts its element's sites in the structure's order.", "Spin–orbit coupling is left out, which can move the gradients at and beside Sn. In our tests it moved some heavy elements' by next to nothing, and Bi's in Bi₂Se₃ by over half."], "caution": "Some of these results are doubtful; see the notes after them.", "structure": {"cell": {"a": 7.367, "c": 10.44}, "sites": [["La", "1a", 0, 0, 0], ["La", "1c", 0.5, 0.5, 0], ["La", "2e", 0, 0.5, 0.5], ["La", "2f", 0, 0.5, 0], ["La", "8r", 0.2592, 0.2592, 0.2576], ["Y", "1b", 0, 0, 0.5], ["Sn", "1d", 0.5, 0.5, 0.5]], "relaxed_in": "r²SCAN", "starting_structure": "a calculated one from the Alexandria database"}, "values": {"sites": {"La1": {"Vzz_1e21_V_per_m2": -0.63, "asymmetry": 0.0, "Vzz_axis": "along c", "isotope": "139La", "quadrupole_coupling_size_MHz": 3.12, "highest_NQR_line_MHz": 0.669}, "La2": {"Vzz_1e21_V_per_m2": 2.6, "asymmetry": 0.0, "Vzz_axis": "along c", "isotope": "139La", "quadrupole_coupling_size_MHz": 13.0, "highest_NQR_line_MHz": 2.78}, "La3": {"Vzz_1e21_V_per_m2": 8.31, "asymmetry": 0.76, "Vzz_axis": "along c", "isotope": "139La", "quadrupole_coupling_size_MHz": 41.4, "highest_NQR_line_MHz": 8.32}, "La4": {"Vzz_1e21_V_per_m2": 2.66, "asymmetry": 0.53, "Vzz_axis": "at right angles to c (towards a neighbouring La)", "isotope": "139La", "quadrupole_coupling_size_MHz": 13.3, "highest_NQR_line_MHz": 2.76}, "La5": {"Vzz_1e21_V_per_m2": -6.77, "asymmetry": 0.89, "Vzz_axis": "along its bonds to La and Sn", "isotope": "139La", "quadrupole_coupling_size_MHz": 33.7, "highest_NQR_line_MHz": 6.61}, "Y": {"Vzz_1e21_V_per_m2": null}, "Sn": {"Vzz_1e21_V_per_m2": -0.9, "asymmetry": 0.0}}}, "ground_state": {"method": "r²SCAN", "program": "dft", "energy_above_hull_meV_per_atom": 35, "magnetic_order": "none"}, "notes_on_the_results": {"notes": ["In 10²¹ V/m², Vzz comes out as −0.52 (asymmetry 0.00) at Y. That isn't given as a value, since it changes much with the k-points.", "At La1, a coarser mesh of k-points changes the gradient by 6%.", "At La2, a coarser mesh of k-points changes the gradient by 7%.", "At Sn, a coarser mesh of k-points may change the gradient by up to a quarter, or by 0.04 × 10²¹ V/m² where it is small.", "Where the asymmetry is near 1, Vzz's sign and axis say little."]}, "run_times": {"this_property": ["r²SCAN single point with electric field gradients (16 atoms, 360 k-points): 21 s on 16 vCPUs (AMD EPYC).", "r²SCAN single point with electric field gradients (16 atoms, 150 k-points): 31 s on 4 vCPUs (AMD EPYC).", "Together these used 7.7 vCPU-minutes."]}}